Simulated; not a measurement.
{"formula": "Ba7Bi4O", "space_group": "C2/m", "property": "large polarons", "method": {"name": "r²SCAN+rVV10, by Fröhlich's model and Feynman's solution of it, from the band masses, the Born charges and the vibrations at Γ, with the response to a field in r²SCAN", "program": "dft", "known_error": "In our tests on six simple semiconductors and halides, the electrons' coupling lay within 20% of the value that follows from measurements in five (listed by Devreese, arXiv:cond-mat/0004497) and was half of it in CuCl (whose measured phonon we took from memory), and holes, edges of d or f bands and compounds of Pb, Bi or Po weren't tested."}, "notes": ["Spin–orbit coupling is left out. Where an edge is made of the levels of Bi, other than s levels, it can change that carrier's mass severalfold, and the other values change with the mass.", "Masses are in electron masses, at the polar phonons' energy from each band edge, and α is the Fröhlich coupling. The model leaves out short-range forces, which can trap a carrier whatever its α.", "Here k is in the reciprocal vectors of the cell that is given.", "The remaining notes are on the crystal's structure and ground state.", "Without spin–orbit coupling, the gap in r²SCAN+rVV10 of a compound of Pb, Bi or Po can be far wider than the real one, as it is in PbTe and Bi₂Te₃.", "With spin–orbit coupling a gap in r²SCAN+rVV10 is usually too narrow, so it needn't be nearer the real one than the gap without."], "caution": "Some of these results are doubtful; see the notes after them.", "structure": {"cell": {"a": 18.306, "b": 5.809, "c": 12.492, "beta": 127.83}, "sites": [["Ba", "2a", 0, 0, 0], ["Ba", "4i", 0.1411, 0, 0.5367], ["Ba", "4i", 0.2907, 0, 0.1395], ["Ba", "4i", 0.4318, 0, 0.7636], ["Bi", "4i", 0.0806, 0, 0.7864], ["Bi", "4i", 0.2215, 0, 0.3361], ["O", "2b", 0, 0.5, 0]], "relaxed_in": "r²SCAN+rVV10", "starting_structure": "a calculated one from the Alexandria database"}, "values": {"electron_frohlich_coupling": null, "electron_polaron_binding_meV": null, "electron_polaron_mass_m_e": null, "hole_frohlich_coupling": null, "hole_polaron_binding_meV": null, "hole_polaron_mass_m_e": null, "mean_longitudinal_polar_phonon_meV": null}, "ground_state": {"method": "r²SCAN+rVV10", "program": "dft", "energy_above_hull_meV_per_atom": 110, "magnetic_order": "none"}, "notes_on_the_results": {"notes": ["A vibration at Γ is imaginary, at 119i cm⁻¹, so the crystal would distort. That vibration's kinetic energy is 80% O and 20% Ba.", "ε∞ is 7.74. What follows is for the undistorted crystal, and leaves out any vibration that stays imaginary with the long wave's own field. By the others, 1/ε∞ − 1/ε₀, as a mean over directions, is 0.0610. The longitudinal polar modes that screen most lie between 9 and 24 meV. Of all this, only ε∞ counts as a value.", "Electrons, at a point near k = (1, 0.2, 0): the conductivity mass is 0.92, and α uses ⟨√m⟩² = 1.0. Summed over the polar modes, α is 1.91, and with a mean phonon of 15 meV the length √(ħ/2mω) is 15.7 Å. The polaron is bound by 29.8 meV, and its mass is 1.4. With the band's anisotropy, the coupling is taken to add to the polaron's mass as α = 2.12 would in a round band. By direction and band, the masses run from about 0.52 to 1.9 or more, so one mass stands for them only roughly. None of these numbers for the electrons counts as a value, since the crystal would distort, and since in r²SCAN+rVV10 another valley at Γ, or a flat stretch of the band, lies within 0.05 eV of their edge, and the model leaves that out.", "Holes, at a point near k = (0, 0.18, 0): the conductivity mass is 1.5, and α uses ⟨√m⟩² = 1.8. Summed over the polar modes, α is 2.53, and with a mean phonon of 15 meV the length √(ħ/2mω) is 11.9 Å. The polaron is bound by 39.5 meV, and its mass is 2.9. With the band's anisotropy, the coupling is taken to add to the polaron's mass as α = 3.04 would in a round band. By direction and band, the masses run from about 0.89 to 6.4 or more, so one mass stands for them only roughly. None of these numbers for the holes counts as a value, since the crystal would distort.", "With so narrow a calculated gap, ε∞ and a light band's mass can be far off, and the polarons' values with them."]}, "run_times": {"this_property": ["r²SCAN+rVV10 finite-difference Γ-point phonons with their ground state (12 atoms, 48 k-points): 3.3 min on 16 vCPUs (AMD EPYC).", "r²SCAN DFPT permittivity and Born charges with their ground state (12 atoms, 48 k-points, further k-points of its own for the field's response): 2.3 min on 16 vCPUs (AMD EPYC).", "r²SCAN+rVV10 single point with band energies, 3 runs (12 atoms, 24 k-points): from 9 s (bands at 15 k-points) to 30 s (bands at 196 k-points) on 16 vCPUs (AMD EPYC), summing to 63 s.", "r²SCAN+rVV10 single point with band energies, 4 runs (12 atoms, 24 k-points): from 14 s (bands at 5 k-points) to 23 s (bands at 10 k-points) on 4 vCPUs (AMD EPYC), summing to 71 s.", "Together these used 1.9 vCPU-hours."]}}